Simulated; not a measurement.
{"formula": "CoNi4Zn5", "space_group": "P4/mmm", "property": "magnetic ground state among collinear orders", "method": {"name": "r²SCAN", "program": "dft", "known_error": "On metals of V to Ni other than oxides and halides in our tests, it told rightly whether a magnet has a net moment or is an antiferromagnet in 82 of 96, made strong magnets' net moments 14% too large on average, and gave moments to 13 of 22 that have no magnetic order. Its competing phases and elements may have used any of our builds. Put on one zero, their energies agreed within 0.13 meV per atom in nine of ten, but about one magnetic run in fifty ended in another state."}, "notes": ["The moments are spins alone, and a site's is that within a sphere whose radius is about 0.4 of its atom's shortest bond.", "Moments that are too large can reverse the polarisation's sign, as they do in iron.", "r²SCAN puts the magnetic metals Cr, Fe and Co too low in energy beside many of their compounds, so one that has been made can seem unstable, most of all where that element is among its competing phases.", "In our tests r²SCAN made most magnetic metals' net moments too large, a few by over half. A weak moment can be several times too large, and even a large one may not be real."], "caution": "Some of these results are doubtful; see the notes after them.", "structure": {"cell": {"a": 2.681, "c": 16.253}, "sites": [["Co", "1a", 0, 0, 0], ["Ni", "2g", 0, 0, 0.2033], ["Ni", "2g", 0, 0, 0.401], ["Zn", "1d", 0.5, 0.5, 0.5], ["Zn", "2h", 0.5, 0.5, 0.1051], ["Zn", "2h", 0.5, 0.5, 0.3024]], "relaxed_in": "r²SCAN", "starting_structure": "a calculated one from the Alexandria database"}, "values": {"magnetic_order": "ferromagnetic", "kind_of_order_is_decided_in_this_method": false, "net_moment_μB_per_formula_unit": 1.44, "magnetisation_T": 0.14, "site_moments_μB": {"Co": 1.61}, "spin_polarisation_at_fermi_level_percent": -9, "list_of_orders": [{"order": "spins opposed in none of the Co–Co pairs at 2.68 Å and all at 16.25 Å", "energy_meV_per_magnetic_atom": -1.1}, {"order": "parallel spins", "energy_meV_per_magnetic_atom": 0}, {"order": "spins opposed in none of the Co–Co pairs at 2.68 Å and half at 16.25 Å", "energy_meV_per_magnetic_atom": 0.0}, {"order": "spins opposed in 1/4 of the Co–Co pairs at 2.68 Å and none at 16.25 Å", "energy_meV_per_magnetic_atom": 51}, {"order": "spins opposed in all of the Co–Co pairs at 2.68 Å and none at 16.25 Å", "energy_meV_per_magnetic_atom": 105}]}, "ground_state": {"method": "r²SCAN", "program": "dft", "energy_above_hull_meV_per_atom": 20}, "notes_on_the_results": {"notes": ["By their coarse meshes of k-points, the list's energies can be several meV off.", "The polarisation is averaged over about 0.1 eV, and is negative since it favours the minority spin.", "The crystal's relaxation moved far from the starting structure.", "The magnetic order is undecided, since the lowest states are too close to rank with confidence. One of them has opposed spins and no net moment, and the values are for another.", "This is the lowest state found from 15 collinear starts. The list's distances and energies, per Co, are from rougher runs with fewer k-points, on the structure relaxed from parallel spins. With the full k-points, and relaxed only where that promised a gain, the best other state lies 1.5 meV per Co higher. The list leaves out further states, from +56 up."]}}